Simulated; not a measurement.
{"formula": "LaRh2Cu2B", "space_group": "Cmm2", "property": "relaxed structure and formation energy", "method": {"name": "r²SCAN", "program": "dft", "known_error": "On alloys and other crystals with few anions or none in our tests, it missed measured formation enthalpies by 0.05 eV per atom and volumes by 1.5% on average. Its competing phases and elements may have used any of our builds. Put on one zero, their energies agreed within 0.13 meV per atom in nine of ten, but about one magnetic run in fifty ended in another state."}, "notes": ["A learned potential took the relaxation's first steps, and DFT finished it. No distortion of lower symmetry was looked for, except any that an order of spins or orbitals brings, so the crystal may be unstable against one.", "The hull is built from a list of measured and predicted phases of these elements, in the same method. Most of those were relaxed by a learned potential and then loosely by DFT, which in a few left the potential's cell as it was.", "In our tests the cohesive energies of 22 transition metals missed by 0.4 eV per atom on average, and a compound carries its elements' errors in proportion.", "The states at the Fermi level are averaged over about 0.1 eV.", "A label such as La1 counts that element's sites, in the structure's order.", "The formation energy is relative to double hcp La, fcc Rh, fcc Cu and α-rhombohedral B.", "Our list of phases has no other structure of this formula, so none was compared."], "structure": {"cell": {"a": 5.355, "b": 9.438, "c": 7.107}, "sites": [["La", "2a", 0, 0, 0], ["La", "2a", 0, 0, 0.4765], ["Rh", "2b", 0, 0.5, 0.2119], ["Rh", "2b", 0, 0.5, 0.7945], ["Rh", "4c", 0.25, 0.25, 0.1983], ["Cu", "4c", 0.25, 0.25, 0.7881], ["Cu", "4e", 0, 0.3262, 0.5045], ["B", "4e", 0, 0.3388, 0.001]], "relaxed_in": "r²SCAN", "before_relaxation": {"source": "a calculated one, made by putting other elements into a structure from the Materials Project or the Crystallography Open Database and relaxing it with the learned potential PET-OMat", "space_group": "Cmm2", "cell": {"a": 5.387, "b": 9.506, "c": 7.153}, "sites": [["La", "2a", 0, 0, 0], ["La", "2a", 0, 0, 0.4793], ["Rh", "2b", 0, 0.5, 0.2169], ["Rh", "2b", 0, 0.5, 0.8049], ["Rh", "4c", 0.25, 0.25, 0.2065], ["Cu", "4c", 0.25, 0.25, 0.7991], ["Cu", "4e", 0, 0.3279, 0.5144], ["B", "4e", 0, 0.3387, 0.0114]]}}, "values": {"formation_energy_eV_per_atom": -0.501, "energy_above_hull_meV_per_atom": 25, "cohesive_energy_eV_per_atom": 5.3, "band_gap_eV": 0.0, "states_at_fermi_level_per_eV_per_atom": 0.41, "unenhanced_sommerfeld_coefficient_mJ_per_K2_per_mol_of_atoms": 0.97, "density_g_per_cm3": 8.92, "volume_Å3_per_atom": 14.97, "magnetic_order": "none", "dimensions_of_bonding": 3, "is_polar": true, "nearest_neighbours_Å": {"Rh–B": 2.11, "Cu–B": 2.19, "Cu–Cu": 2.52, "La–Rh": 3.05, "La–Cu": 3.09}, "neighbours": {"La1": "8 Rh (2 at 3.05, 4 at 3.06 and 2 at 3.07 Å), 6 B (4 at 3.08 and 2 at 3.20 Å), 4 Cu at 3.10 Å and 2 La at 3.39 and 3.72 Å", "La2": "10 Cu (2 at 3.09, 4 at 3.15 and 4 at 3.50 Å), 8 Rh (2 at 3.27, 4 at 3.36 and 2 at 3.50 Å) and 2 La at 3.39 and 3.72 Å", "Rh1": "2 B at 2.14 Å (91° apart), 2 Cu at 2.65 Å, 5 Rh (4 at 2.71 and 1 at 2.97 Å) and 4 La (2 at 3.07 and 2 at 3.27 Å)", "Rh2": "2 B at 2.11 Å (92° apart), 6 Cu (2 at 2.63 and 4 at 2.71 Å), 1 Rh at 2.97 Å and 4 La (2 at 3.05 and 2 at 3.50 Å)", "Rh3": "2 B at 2.11 Å (97° apart), 3 Cu (2 at 2.65 and 1 at 2.92 Å), 4 Rh (2 at 2.68 and 2 at 2.71 Å) and 4 La (2 at 3.06 and 2 at 3.36 Å)", "Cu1": "2 B at 2.19 Å (92° apart), 4 Cu (2 at 2.52 and 2 at 2.68 Å), 3 Rh (2 at 2.71 and 1 at 2.92 Å) and 4 La (2 at 3.10 and 2 at 3.50 Å)", "Cu2": "4 Cu (2 at 2.52 and 2 at 3.04 Å), 4 Rh (1 at 2.63 and 3 at 2.65 Å) and 3 La (1 at 3.09 and 2 at 3.15 Å)", "B": "4 Rh (3 at 2.11 and 1 at 2.14 Å), 2 Cu at 2.19 Å and 3 La (2 at 3.08 and 1 at 3.20 Å)"}, "lowest_mixture_of_other_formulas": [{"formula": "LaRhCu4", "space_group": "Cmmm", "share_of_atoms": 0.5, "formation_energy_eV_per_atom": -0.31, "structure_is_by_analogy": true}, {"formula": "La2Rh5B4", "space_group": "Fmmm", "share_of_atoms": 0.275, "formation_energy_eV_per_atom": -0.762, "structure_is_from": "the Materials Project"}, {"formula": "La2Rh9B6", "space_group": "P6/mmm", "share_of_atoms": 0.142, "formation_energy_eV_per_atom": -0.709, "structure_is_from": "the Materials Project"}, {"formula": "LaRh3B", "space_group": "Pm-3m", "share_of_atoms": 0.083, "formation_energy_eV_per_atom": -0.733, "structure_is_from": "the Materials Project"}], "energy_above_that_mixture_meV_per_atom": 25}, "notes_on_the_results": {"notes": ["No lower state came from starting with parallel spins."]}, "run_times": {"relaxation_and_ground_state": ["r²SCAN single point, 4 runs (12 atoms): from 29 s (72 k-points, spin-polarised) to 60 s (180 k-points, spin-polarised, light settings) on 4 vCPUs (AMD EPYC), summing to 2.9 min.", "r²SCAN single point (12 atoms, 567 k-points): 17 s on 16 vCPUs (AMD EPYC).", "r²SCAN relaxation (12 atoms, 240 k-points, 5 steps): 14 s on 16 vCPUs (AMD EPYC).", "r²SCAN single point with band energies (12 atoms, 240 k-points, bands at 197 k-points): 24 s on 16 vCPUs (AMD EPYC).", "Together these used 26 vCPU-minutes."]}}